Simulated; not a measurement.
{"formula": "NbNi12Sb3", "space_group": "P4/mmm", "property": "Mössbauer parameters", "of": {"nucleus": "121Sb"}, "method": {"name": "r²SCAN", "program": "dft", "known_error": "In our tests its isomer shifts missed 16 measured ones by 0.5 mm/s on average, and its quadrupole couplings missed 83 measured ones of various elements, three of them Sb's, by 10% in the median."}, "notes": ["The parameters are for atoms at rest. Velocities are for the γ ray of 37.13 keV. The coupling is eQVzz, for the ground level's tabulated quadrupole moment Q of −543 mb (Stone, IAEA, INDC(NDS)-0833, 2021). A site's number counts its element's sites in the structure's order.", "The hyperfine field rests on the calculated magnetic order, leaves out its orbital and dipolar parts, and isn't given as a value. At Sb in Pd₂MnSb it was 15% too large (Phys. Rev. C 13, OSTI 7362589).", "The isomer shift is against InSb, from the density at the nucleus by a straight line that is fitted to the measured shifts of 16 sites. In our tests that line put InSb itself at +0.47 mm/s, and not at zero. How well it ranks similar crystals hasn't been tested.", "Spin–orbit coupling is left out, which can move the gradients at and beside Sb. In our tests it moved some heavy elements' by next to nothing, and Bi's in Bi₂Se₃ by over half.", "The gradients are those of the magnetic state, whose order, uneven filling of the orbitals or slight distortion can give a site a gradient or an asymmetry that the structure's symmetry forbids."], "caution": "The crystal's structure or ground state is in some doubt; see the notes after the results.", "structure": {"cell": {"a": 3.68, "c": 14.738}, "sites": [["Nb", "1a", 0, 0, 0], ["Ni", "1c", 0.5, 0.5, 0], ["Ni", "1d", 0.5, 0.5, 0.5], ["Ni", "2h", 0.5, 0.5, 0.247], ["Ni", "4i", 0, 0.5, 0.1196], ["Ni", "4i", 0, 0.5, 0.3739], ["Sb", "1b", 0, 0, 0.5], ["Sb", "2g", 0, 0, 0.2491]], "relaxed_in": "r²SCAN", "starting_structure": "a calculated one from the Alexandria database"}, "values": {"sites": {"Sb1": {"isomer_shift_mm_per_s": 3.15, "quadrupole_coupling_mm_per_s": -0.41, "Vzz_1e21_V_per_m2": 0.93, "asymmetry": 0, "Vzz_axis": "along c", "contact_hyperfine_field_T": null}, "Sb2": {"isomer_shift_mm_per_s": 3.2, "quadrupole_coupling_mm_per_s": -0.8, "Vzz_1e21_V_per_m2": 1.83, "asymmetry": 0, "Vzz_axis": "along c", "contact_hyperfine_field_T": null}}, "mean_isomer_shift_mm_per_s": 3.18}, "ground_state": {"method": "r²SCAN", "program": "dft", "energy_above_hull_meV_per_atom": 38, "magnetic_order": "antiferromagnetic", "kind_of_order_is_decided_in_this_method": false}, "notes_on_the_results": {"notes": ["At Sb1 the calculation gives a contact hyperfine field of size 7.5 T.", "At Sb2 the calculation gives a contact hyperfine field of size 5.8 T.", "By Löwdin's projections, Sb1's valence shell holds 1.61 s and 3.63 p electrons, of which the p orbital along the axis of Vzz holds 1.21 electrons, and the two across it 1.21 each on average; Sb2's valence shell holds 1.60 s and 3.69 p electrons, of which the p orbital along the axis of Vzz holds 1.23 electrons, and the two across it 1.23 each on average. These counts move charge from anions to cations, so they compare only between sites with like neighbours, and to about 0.03 electron. In our tests an imbalance of under 0.2 electron followed the gradient poorly. In a few test crystals an s electron was worth about −19 mm/s of shift, and a p electron +1.", "The remaining notes are on the crystal's structure and ground state.", "The magnetic order is undecided, since the lowest states are too close to rank with confidence. DFT often gives a metal weak moments that the real one lacks, so this one's may not be real."]}, "run_times": {"this_property": ["r²SCAN single point with electric field gradients, 2 runs (32 atoms, spin-polarised): 47 s (128 k-points) and 4.1 min (242 k-points) on 16 vCPUs.", "r²SCAN single point (32 atoms, 648 k-points, spin-polarised): 7.5 min on 16 vCPUs (Intel Xeon).", "Together these used 3.3 vCPU-hours."]}}